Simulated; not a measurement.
{"property": "core-level binding energies and their shifts (XPS)", "surface": "Si(100)-(2×1), with one NH₂ and one H on each dimer, and every NH₂ on the same side of the row", "species": "CF2 (difluorocarbene), after a reaction on the surface. It has become CHF2 (with H from the slab, bonded to the surface's N). Within the slab 1 N–H bond opened.", "structure_from": "r²SCAN+rVV10 in our DFT code relaxed it, after a search with a learned potential. That search was for the whole adsorbate and met this product on the way, so other products may lie lower, and the barrier to it wasn't calculated. In that functional it lies at -2.93 eV from the clean slab and the free adsorbate.", "series": ["Core levels of the products of the adsorption of CF2 on Si(100), changing how the surface is ended"], "slab": "The slab was cut from the bulk crystal, with 7 atomic layers and an H-capped back. The lowest 2 layers and their H are held. The top's arrangement is the lowest in DFT of several that annealing with the learned potential PET-MAD-S proposed. Here its cell has 56 Si, 28 H, 4 N, C and 2 F in all, on 1.18 nm², which makes 0.85 of the added species per nm².", "definition": "A binding energy is the energy that takes one electron out of that atom's core shell, with the other electrons relaxed and the nuclei held, as in the main line of an X-ray photoelectron spectrum (XPS). It counts from the clean face's vacuum level, with the substrate's own lines held where they are on the clean face, as spectra are aligned in practice. A measured spectrum counts from the sample's Fermi level, and so lies several eV lower, so it's the distances between the lines here, the substrate's included, that compare with one. A shift is this line less the other, so that a positive one is a higher binding energy. Its initial-state part is the change in the depth of the shell's Kohn–Sham level without a hole, and its final-state part is the rest, which is negative where the hole is better screened. Satellites, multiplets and vibrations are left out.", "method": "Plane-wave PAW DFT in VASP 6.6.1, in r²SCAN, HSE06 and PBEsol, all on that one structure, with a cutoff of 450 eV, real-space projectors, Gaussian smearing of 0.05 eV, a shifted 2×2 mesh, and the Coulomb kernel cut off across the vacuum. The PAW files are Si_GW, H, N_GW, C and F. Each energy is the difference of two self-consistent total energies, with and without the hole (ΔSCF). The hole is spherical and has no spin, and the rest of the core is frozen. The runs have no spin. The electron leaves the slab. Our own classical correction turns the thin slab, with a hole in every cell, into a thick solid with one hole. It treats the hole as a charge in a layered dielectric (after Komsa and Pasquarello, Phys. Rev. Lett. 110, 095505, 2013), whose permittivity is the slab's own answer to a field in r²SCAN. With a hole the bands' fillings are held, with few or no empty bands, so VASP's warnings of too few bands and of their order are expected. The energy is minimised until a step gains under 3 meV, or for at most 16 steps (twice, if those still gain over 30), in PBEsol from the ground state's orbitals, and then in each other functional from the last one's. That aims at the state which grows out of the ground state, though where the hole pulls an empty level down, electrons can drift into it. HSE06 took one point of that mesh, plus r²SCAN's change from there to the whole mesh. Charges are Bader's, from critic2, and count the hole's own. They're only a rough guide to a shift, since a hole makes its atom's basin swell, and the border between two atoms of one element moves easily. So a species' gain of Bader electrons overstates what the hole draws from the slab, most of all where its atom is bonded to the surface. A bond here is a distance within about 0.4 Å of the sum of two covalent radii.", "scale": "The calculation gives only differences, so each functional is made to match one measured line of each element, which no shift depends on: C 1s at 290.84 eV in CH4 gas (as given by Wang and Chong, 2025); F 1s at 694.31 eV in HF gas (as given by Beach, 1985); N 1s at 405.52 eV in NH3 gas (as given by Jana and Herbert, 2023); Si 2p3/2 at 107.1 eV in SiH4 gas (our estimate from the 107.3 eV that Ozaki et al., 2016 give for Si 2p, which we take for the doublet's centre).", "known_errors": "Our lab check was on bare and ended faces of Si, Ge, diamond and SiC, small organic molecules on Si and Ge, and bare III–V faces. r²SCAN missed 31 measured shifts between two lines of one element in one sample by 0.12 eV on average, or 25% of their mean size (HSE06 by 0.12 eV and PBEsol by 0.14 eV), and by 0.6 at most, and had the right sign in 24 of the 25 of 0.2 eV or more. It missed 6 distances between lines of unlike elements by 0.17 eV on average, or 0.06% (HSE06 by 0.16 eV and PBEsol by 0.24 eV), and by 0.3 at most. In a change of those from one species or surface to another it missed by 0.23 eV, or 25% of the changes' mean size. That met our own marks. On the molecules by which we chose the PAW files, r²SCAN's shifts differed on average from those of all-electron PySCF, whose whole core relaxes, by 0.05 eV for C (1%; 10 molecules; 0.03 eV in the final-state part alone), 0.03 eV for F (3%; 8 molecules; 0.01 eV in the final-state part alone), 0.04 eV for N (1%; 8 molecules; 0.02 eV in the final-state part alone) and 0.18 eV for Si (7%; 6 molecules; 0.11 eV in the final-state part alone). In tests on a few insulators and semiconductors, a line moved by 0.03 eV on average and 0.16 at most with the holes twice as far apart, at the same coverage (21 holes, in PBEsol); by 0.03 eV on average and 0.10 at most with a thicker slab (9 holes, in PBEsol); by 0.01 eV on average and 0.08 at most with a finer k-mesh (15 holes, in PBEsol); by 0.03 eV on average and 0.13 at most with a cutoff of 600 eV and exact projectors (9 holes, in r²SCAN). No shift of a surface species from a free molecule was checked against measurements, and such a one also has the error of the face's vacuum level. The lines are for this coverage, and include the field of the species in the other cells. In three PBEsol tests outside metals, a quarter of the coverage moved a line by 0.14 to 0.37 eV, or 14 to 27% of the species' change to the vacuum level. A line also depends on its structure: bonds 0.02 Å shorter moved one molecule's Hf 4f by 0.22 eV.", "substrate": {"about": "Its own lines are of a hole on one atom near the clean slab's middle, which is only 6 Å under its outermost atoms, moved by their initial-state shifts to the mean of that element's atoms there.", "binding_energy_eV": {"Si 2p3/2": {"r²SCAN": 103.25, "HSE06": 103.36, "PBEsol": 103.39}}, "standard_deviation_of_those_atoms'_levels_in_r²SCAN_eV": {"Si": 0.16}, "electronic_permittivity_in_the_slab's_middle_in_r²SCAN": 11.2, "change_of_the_vacuum_level_from_the_clean_face's_in_r²SCAN_eV": 0.48}, "lines": [{"line": "C 1s", "atom": "C1", "which_is": "C in CHF2, bonded to H and 2 F, and to N of the surface", "atoms_like_it_with_itself": 1, "bond_lengths_ang": {"H": [1.09], "F": [1.37, 1.4], "surface N": [1.38]}, "height_over_the_clean_face's_outermost_heavy_atom_ang": 1.1, "doubt": "Its energy was slow to settle, probably as electrons drifted into a level that the hole pulls down. So every functional's value may include some or all of that transfer, and a measured line may be split, or lie higher. ", "binding_energy_eV": {"r²SCAN": 294.52, "HSE06": 294.72, "PBEsol": 294.29}, "shifts": [{"from": "free CF2's C bonded to 2 F", "eV": {"r²SCAN": -3.68, "HSE06": -3.84, "PBEsol": -3.83}, "initial-state_part_in_r²SCAN_eV": -0.67, "final-state_part_in_r²SCAN_eV": -3.01}], "in_r²SCAN": {"bader_charge_without_and_with_the_hole_e": [1.57, 0.49], "species'_gain_of_bader_electrons_with_the_hole": 0.89, "correction_for_the_hole's_images_already_included_eV": 2.92}}, {"line": "F 1s", "atom": "F2", "which_is": "F in CHF2, bonded to C", "atoms_like_it_with_itself": 2, "bond_lengths_ang": {"C": [1.4]}, "hydrogen_bonds": ["accepted from N, 2.17 Å from the H"], "height_over_the_clean_face's_outermost_heavy_atom_ang": 1.6, "binding_energy_eV": {"r²SCAN": 691.04, "HSE06": 691.03, "PBEsol": 691.0}, "shifts": [{"from": "free CF2's F bonded to C", "eV": {"r²SCAN": -4.45, "HSE06": -4.44, "PBEsol": -4.52}, "initial-state_part_in_r²SCAN_eV": -2.42, "final-state_part_in_r²SCAN_eV": -2.03}], "in_r²SCAN": {"bader_charge_without_and_with_the_hole_e": [-0.67, 0.05], "species'_gain_of_bader_electrons_with_the_hole": 0.36, "range_of_the_like_atoms'_initial-state_shifts_from_this_one_eV": [0.0, 0.11], "correction_for_the_hole's_images_already_included_eV": 3.05}}, {"line": "N 1s", "atom": "N3", "which_is": "surface N bonded to H and Si, and to C of the species", "atoms_like_it_with_itself": 1, "bond_lengths_ang": {"H": [1.01], "Si": [1.76], "species C": [1.38]}, "height_over_the_clean_face's_outermost_heavy_atom_ang": 0.0, "binding_energy_eV": {"r²SCAN": 403.21, "HSE06": 403.23, "PBEsol": 403.2}, "in_r²SCAN": {"bader_charge_without_and_with_the_hole_e": [-1.62, -1.39], "correction_for_the_hole's_images_already_included_eV": 2.72}}], "agreement_of_the_functionals": {"shifts_whose_sign_they_agree_on": 2, "shifts_whose_sign_they_disagree_on": 0, "their_mean_span": "0.12 eV, or 3% of the shifts' mean size"}, "clean_face's_top_atoms'_binding_energies_in_r²SCAN_eV": ["N bonded to 2 H and Si, 0.0 Å deep: 402.50"], "structure": {"about": "In Å, with z along the outward normal. The atoms with lines are numbered, and the rest of the species and the slab's nearest atoms follow.", "cell_ang": [[10.872, 0.0, 0.0], [0.0, 10.872, 0.0], [0.0, 0.0, 23.0]], "atoms": ["C1 0.00 0.00 0.00", "F2 0.45 1.22 0.50", "N3 -0.73 0.13 -1.17", "H 0.87 -0.64 -0.12", "F -0.79 -0.49 1.01", "H -1.56 0.70 -1.04", "Si -0.17 -0.17 -2.82", "H 1.89 2.53 -0.48", "H 1.93 -2.27 -1.43", "H -2.80 -1.84 -0.62", "Si 1.55 -1.87 -2.83", "N 2.30 3.18 -1.14", "Si -1.96 -1.08 -4.04", "H 1.84 4.07 -1.06", "Si 0.78 1.66 -3.99"]}, "run_times": ["the ground state of a slab in VASP, in PBEsol and then r²SCAN, with its answer to a field (91 atoms): 643 s on 16 vCPUs (AMD EPYC).", "the ground state of a slab in VASP, in PBEsol and then r²SCAN and then HSE06 (91 atoms): 572 s on 16 vCPUs (AMD EPYC).", "a core hole of a slab in VASP, in PBEsol and then r²SCAN, 3 runs (91 atoms): 304 to 547 s each on 16 vCPUs (AMD EPYC).", "a core hole of a slab in VASP, in PBEsol and then r²SCAN and then HSE06, 3 runs (91 atoms): 345 to 456 s each on 16 vCPUs (AMD EPYC)."]}